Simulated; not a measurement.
{"formula": "YPt3", "space_group": "Pm-3m", "property": "relaxed structure and ground state", "method": {"name": "r²SCANh", "program": "dft", "in_general": "The crystal is relaxed with density functional theory in a plane-wave PAW code, using r²SCANh, a hybrid of r²SCAN with a tenth of exact exchange, with spin. DFT starts from a learned potential's guess (PET-MAD or PET-OMat) where that lies near the starting structure, and from the starting structure too where the guess goes far. A few collinear magnetic orders are tried wherever a moment survives, and the relaxation keeps the starting symmetry unless such an order lowers it. All this is at 0 K, for perfectly ordered crystals, without zero-point energy, spin–orbit coupling, a Hubbard U or long-range dispersion forces. Here r²SCAN relaxes each crystal first and searches its magnetic orders. r²SCANh then relaxes it again on a coarser k-mesh, and its energy is corrected to the usual mesh by the change that r²SCAN shows between the two. That leaves an error of about 2 meV per atom in an insulator, and up to 20 in a metal. Where both functionals give a crystal no moments and a gap of over 0.15 eV, and r²SCAN shows that the coarser mesh displaces its structure, that is corrected in the same way."}, "notes": ["r²SCANh began from r²SCAN's result, and ran on a coarser k-mesh. Its energy is corrected to the usual mesh by the change that r²SCAN shows between the two, which in a metal leaves it uncertain by 5 to 20 meV per atom."], "structure": {"cell": {"a": 4.087}, "sites": [["Y", "1a", 0, 0, 0], ["Pt", "3c", 0, 0.5, 0.5]], "relaxed_in": "r²SCANh", "starting_structure": "a measured one from the Crystallography Open Database", "before_relaxation": {"space_group": "Pm-3m", "cell": {"a": 4.069}, "sites": [["Y", "1a", 0, 0, 0], ["Pt", "3c", 0, 0.5, 0.5]]}}, "values": {"volume_Å3_per_atom": 17.07, "density_g_per_cm3": 16.4, "formation_energy_eV_per_atom": -1.106, "band_gap_eV": 0.0, "magnetic_order": "none"}, "measured": ["Measured at an unlisted temperature: a = 4.069 Å (Erdmann and Keller, Journal of Solid State Chemistry 7, 40, 1973; COD 1537937). The relaxed volume is 1.3% larger."], "notes_on_the_results": {"notes": ["Relaxed YPt₃: space group Pm-3m, 4 atoms in the primitive cell, 17.07 Å³ per atom, 16.40 g/cm³", "Neighbours: Y has 12 Pt at 2.89 Å [cuboctahedron]. Pt has 4 Y at 2.89 Å and 8 Pt at 2.89 Å [cuboctahedron].", "Formation energy: −1.106 eV per atom, from hcp Y (space group P6_3/mmc, ferromagnetic in the lowest state that our search found in r²SCANh, unlike the real metal; the moments lower it by about 75 meV per atom) and fcc Pt (space group Fm-3m, ferromagnetic in the lowest state that our search found in r²SCANh, unlike the real metal).", "Magnetism: no moments. No lower state with moments came from a search in r²SCAN, or from a start with high spins in r²SCANh.", "r²SCAN had relaxed the crystal to 17.19 Å³ per atom.", "Band gap (r²SCANh): none, so it is a metal."]}, "run_times": {"this_calculation": ["r²SCAN single point, 6 runs (4 atoms): from 3 s (500 k-points, light settings) to 6 s (3,456 k-points) on 4 vCPUs, summing to 29 s.", "r²SCAN relaxation, 2 runs (4 atoms): 7 s (9×9×9 k-mesh, 5 steps) and 10 s (3,456 k-points, 4 steps) on 4 vCPUs (Intel Xeon 6975P-C).", "r²SCANh single point, 3 runs (4 atoms, 500 k-points): from 16 s to 46 s (spin-polarised) on 16 vCPUs (AMD EPYC), summing to 99 s.", "r²SCANh relaxation (4 atoms, 500 k-points, 4 steps): 59 s on 16 vCPUs (AMD EPYC).", "Together these used 45 vCPU-minutes."]}}